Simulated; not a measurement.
{"formula": "CuFeP2O7", "space_group": "P1", "property": "electric field gradients and quadrupole couplings", "method": {"name": "r²SCAN+U (U = 2.5 eV on Fe)", "program": "dft", "known_error": "In our tests on 74 crystals, none a known magnet or with a U, 83 quadrupole couplings lay typically 10% from the measured ones, but small ones can be far off, and in four salts with nearly degenerate d orbitals Fe's Mössbauer splittings were mostly 1.6 to 3 times too large."}, "notes": ["The gradients are for atoms at rest. Vzz is the tensor's principal value of largest size. A coupling is the size of eQVzz/h, for the isotope's tabulated quadrupole moment Q (Stone, IAEA, INDC(NDS)-0833, 2021). A site's number counts its element's sites in the structure's order.", "The gradients are those of the magnetic state, whose order, uneven filling of the orbitals or slight distortion can give a site a gradient or an asymmetry that the structure's symmetry forbids. Where it makes a site's atoms differ, the largest is given. An NQR line leaves out the hyperfine field of that order, which would split it.", "The remaining notes are on the crystal's structure and ground state.", "r²SCAN binds monovalent Cu in oxides too weakly against divalent Cu and the metal, by about 0.1 eV for each Cu atom in our test against measurement. So it makes Cu₂O unstable against CuO and Cu, though the real one is stable.", "r²SCAN+U can choose the wrong magnetic order, or give one to a crystal that really has none.", "With a U, an order of the d orbitals can distort a crystal far more than it really does."], "caution": "Some of these results are doubtful; see the notes after them.", "values": {"sites": {"Cu": {"Vzz_1e21_V_per_m2": -12.5, "asymmetry": 0.55, "Vzz_axis": "at 77° to its shortest bond (to O)", "isotope": "63Cu", "quadrupole_coupling_size_MHz": 66.7, "highest_NQR_line_MHz": 35.0}, "Fe": {"Vzz_1e21_V_per_m2": 10.5, "asymmetry": 0.82}, "P1": {"Vzz_1e21_V_per_m2": 6.4, "asymmetry": 0.18}, "P2": {"Vzz_1e21_V_per_m2": 5.69, "asymmetry": 0.08}, "O1": {"Vzz_1e21_V_per_m2": 9.71, "asymmetry": 0.75, "isotope": "17O", "quadrupole_coupling_size_MHz": 6.01, "highest_NQR_line_MHz": 1.66}, "O2": {"Vzz_1e21_V_per_m2": 9.25, "asymmetry": 0.43, "isotope": "17O", "quadrupole_coupling_size_MHz": 5.72, "highest_NQR_line_MHz": 1.66}, "O3": {"Vzz_1e21_V_per_m2": 9.54, "asymmetry": 0.53, "isotope": "17O", "quadrupole_coupling_size_MHz": 5.91, "highest_NQR_line_MHz": 1.69}, "O4": {"Vzz_1e21_V_per_m2": 15.0, "asymmetry": 0.15, "isotope": "17O", "quadrupole_coupling_size_MHz": 9.28, "highest_NQR_line_MHz": 2.77}, "O5": {"Vzz_1e21_V_per_m2": 9.86, "asymmetry": 0.69, "isotope": "17O", "quadrupole_coupling_size_MHz": 6.1, "highest_NQR_line_MHz": 1.7}, "O6": {"Vzz_1e21_V_per_m2": 9.41, "asymmetry": 0.51, "isotope": "17O", "quadrupole_coupling_size_MHz": 5.82, "highest_NQR_line_MHz": 1.67}, "O7": {"Vzz_1e21_V_per_m2": 9.28, "asymmetry": 0.85, "isotope": "17O", "quadrupole_coupling_size_MHz": 5.75, "highest_NQR_line_MHz": 1.56}}}, "structure": {"cell": {"a": 4.526, "b": 5.246, "c": 5.406, "alpha": 102.56, "beta": 99.16, "gamma": 100.17}, "sites": [["Cu", "1a", 0, 0, 0], ["Fe", "1a", 0.0027, 0.6259, 0.3877], ["P", "1a", 0.4217, 0.5039, 0.9059], ["P", "1a", 0.6048, 0.0837, 0.4915], ["O", "1a", 0.2282, 0.3736, 0.0716], ["O", "1a", 0.2493, 0.6463, 0.7397], ["O", "1a", 0.2993, 0.9255, 0.317], ["O", "1a", 0.5215, 0.2576, 0.7369], ["O", "1a", 0.7271, 0.6868, 0.0622], ["O", "1a", 0.7797, 0.2564, 0.3498], ["O", "1a", 0.8006, 0.9114, 0.6102]], "relaxed_in": "r²SCAN+U (U = 2.5 eV on Fe)", "starting_structure": "a calculated one from the Open Quantum Materials Database"}, "ground_state": {"method": "r²SCAN+U", "program": "dft", "energy_above_hull_meV_per_atom": 20, "magnetic_order": "antiferromagnetic"}, "notes_on_the_results": {"notes": ["By Löwdin's projections, Cu's d orbitals hold 9.39 electrons, and dxy + dx²−y² − (dxz + dyz)/2 − dz² is −0.52, with z along the axis of Vzz. These counts move charge from anions to cations, so they compare only between sites with like neighbours, and to about 0.03 electron. A positive imbalance makes Vzz more positive, but uneven p orbitals, which aren't counted, often outweigh it.", "Where the asymmetry is near 1, Vzz's sign and axis say little.", "The remaining notes are on the crystal's structure and ground state.", "The crystal's relaxation began in space group C2 with 11 atoms in the primitive cell, and didn't keep that symmetry.", "The electrons with a U may settle in several states, and this is the lowest that a search found in this cell.", "The crystal has moments on Cu, which has no U, and in our tests on such compounds so narrow a gap in r²SCAN+U was typically a seventh of HSE06's."]}, "run_times": {"this_property": ["r²SCAN+U single point with electric field gradients (22 atoms, 384 k-points, spin-polarised): 2.1 min on 16 vCPUs (AMD EPYC).", "r²SCAN+U single point (22 atoms, 384 k-points, spin-polarised): 2.5 min on 16 vCPUs (AMD EPYC).", "Together these used 73 vCPU-minutes."]}}